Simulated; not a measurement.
{"formula": "V4WMn5", "space_group": "P4/mmm", "property": "orbital make-up of the electronic states", "method": {"name": "r²SCAN, with Löwdin's projections of the states", "program": "our DFT code", "known_error": "In our tests on 61 crystals, our DFT code and VASP agreed within 0.05 eV on a centre and 1 point on a share nine times in ten, but another choice of orbitals often changes a share by 10 to 60% of itself, and typically moves a centre by 0.1 eV, or by 0.3 for an early metal's d and 0.7 for a metal's p."}, "notes": ["Our DFT code projects the states on free atoms' orbitals, made orthogonal by Löwdin's method, and our own script averages over energy, so counts and shares are approximate.", "A shell's centre is the mean energy of the middle 80% of its filled states, over all its element's atoms, and its marks are the means around their 10% and 90% points. Its count includes its share of the bonds, so a formally empty shell has one too.", "Energies are from the Fermi level, and states are counted down to −12 eV, or −17 for V 3d and W 5d. A shell may have gaps between its marks, so its centre is a mean and needn't be a level. Weight in a distant band can pull a mark far out, and the centre too.", "Densities of states are of both spins, and are converged to about 5%, except beside narrow peaks and in dips. Those at the Fermi level are averaged over about 0.1 eV, so beside a steep edge they take in its tail.", "The rest of the states lies in shells that aren't named, such as most elements' outer s, or in no orbital, as between the atoms. Most metals' empty p shells aren't projected on, so their neighbours' counts and shares take in part of that weight.", "These states are calculated without spin–orbit coupling, which would split W 5d.", "The remaining notes are on the crystal's structure and ground state.", "r²SCAN can give a metal moments that are too large, or that the real one lacks, and can choose the wrong order.", "r²SCAN's large moments on V made several metals' volumes over 5% too large in our tests."], "structure": {"cell": {"a": 2.963, "c": 15.102}, "sites": [["V", "2g", 0, 0, 0.2021], ["V", "2g", 0, 0, 0.4007], ["W", "1a", 0, 0, 0], ["Mn", "1d", 0.5, 0.5, 0.5], ["Mn", "2h", 0.5, 0.5, 0.1062], ["Mn", "2h", 0.5, 0.5, 0.3027]], "relaxed_in": "r²SCAN", "starting_structure": "a calculated one from the Alexandria database"}, "values": {"filled_shells": {"V 3d": {"electrons_per_atom": 3.9, "centre_eV": -2.02, "lower_mark_eV": -3.8, "upper_mark_eV": -0.7}, "W 5d": {"electrons_per_atom": 5.1, "centre_eV": -2.79, "lower_mark_eV": -4.8, "upper_mark_eV": -0.6}, "Mn 3d": {"electrons_per_atom": 5.8, "centre_eV": -2.47, "lower_mark_eV": -3.9, "upper_mark_eV": -1.0}}, "states_at_the_fermi_level_per_eV_per_atom": 0.6, "mean_states_per_eV_per_atom_in_ranges_from_the_fermi_level": {"−1.5 to 0 eV": 0.97, "−0.3 to 0 eV": 0.59, "0 to 0.3 eV": 0.59, "0 to 1.5 eV": 0.84}, "shares_at_the_fermi_level_percent": {"Mn 3d": 36, "V 3d": 29, "W 5d": 15, "the rest": 20}, "states_at_the_fermi_level_per_eV_per_atom_of_its_element": {"V 3d": 0.44, "W 5d": 0.93, "Mn 3d": 0.43}}, "ground_state": {"method": "r²SCAN", "program": "our DFT code", "energy_above_hull_meV_per_atom": 61, "magnetic_order": "ferrimagnetic"}, "notes_on_the_results": {"notes": ["Within 1.5 eV of the Fermi level the density of states, per eV and atom and averaged over about 0.1 eV, is highest (1.64) at the upper end of that range. Within 1.5 eV of the Fermi level it is lowest (0.47) at +0.40 eV."]}, "run_times": {"this_property": ["Our DFT code, r²SCAN single point with density of states (10 atoms, 432 k-points, 2,420-point k-mesh for the density of states, spin-polarised): 48 s on 16 vCPUs (AMD EPYC)."]}}